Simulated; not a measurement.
{"formula": "HgCd2SeS2", "space_group": "Cmc2_1", "property": "point defect", "of": {"defect": "V on Cd's site"}, "method": {"name": "HSE06 supercell at one k-point, with the atoms held where r²SCAN+rVV10 left them after a search in PBEsol, and corrected for its size", "program": "VASP 6.6.1, with our DFT code for the band gap and the permittivities, and pydefect 0.10.1 for the correction", "known_error": "Twelve levels of V to Ni in five semiconductors, none an oxide or halide, lay 0.2 eV too near the valence band on average and up to 0.75."}, "notes": ["Charges from +3 to −1 were calculated, in a supercell of 48 atoms whose images lie 10.0 Å apart. There, at one mean-value k-point, away from Γ, VASP relaxed 26 defect structures with PBEsol, and then, with r²SCAN+rVV10, the best at each charge that the defect held. A relaxation stops, often at its first step in the second functional, once it is predicted to gain under 4 meV more in the first or 8 meV in the second, and that gain is counted. One that runs out of steps may have up to 50 meV left. The size correction (after Kumagai and Oba) uses a static permittivity of 11.2 to 13.3 by axis.", "Where V has a partly filled d or f shell, its levels are less sure, since its structures and spins come from semilocal functionals, and a hybrid too can misplace such a shell.", "Only the nearest neighbours are listed, so longer bonds may be left out.", "The remaining notes are on the crystal's structure and ground state.", "Without spin–orbit coupling, a narrow gap in r²SCAN+rVV10 of a compound of Sb, Te, Hg or Tl can be too wide as well as too narrow."], "caution": "Some of these results are doubtful; see the notes after them.", "values": {"host_band_gap_eV": 1.39, "stable_charges": [1, 0], "further_charges_may_be_stable": true, "transition_levels": [{"charges": "+1/0", "above_valence_band_eV": null, "below_conduction_band_eV": null}]}, "structure": {"cell": {"a": 12.623, "b": 7.278, "c": 6.87}, "sites": [["Hg", "4a", 0, 0.1774, 0], ["Cd", "8b", 0.1722, 0.3383, 0.4831], ["Se", "4a", 0, 0.1718, 0.6115], ["S", "8b", 0.1696, 0.3363, 0.114]], "relaxed_in": "r²SCAN+rVV10", "starting_structure": "a calculated one from the Alexandria database"}, "ground_state": {"method": "r²SCAN+rVV10", "program": "our DFT code", "energy_above_hull_meV_per_atom": 29, "magnetic_order": "none"}, "notes_on_the_results": {"notes": ["VASP then ran HSE06 on four of the defect's structures and on the perfect cell, with the atoms held. Those are the states that were stable in r²SCAN or might become so, with any other spin that lay lowest in PBEsol but that neither of the two could hold, and the hybrid hasn't tested any other charge. The valence-band top is the perfect cell's highest level, moved by r²SCAN's step from its k-point to the true top, and the gap of 1.4 eV is HSE06's by our DFT code. These values leave out spin–orbit coupling, which narrows the ground state's gap by 0.03 eV.", "As the Fermi level rises through the gap, the defect's charge goes from +1 to 0. (+1/0) isn't settled: at a charge of 0, a further electron may well be held like the one before it, but this method can't show by how much. It isn't known whether the defect can turn negative.", "Counting from the valence-band top, the study from r²SCAN+rVV10's energies, in the same gap, has (+3/+2) at 0.10 eV; (+2/+1) at 0.27 eV; (+1/0) not settled.", "At a charge of +1, with two unpaired electrons and 91% of the atoms' spin on one V, it has 3 S at 2.33 Å and 1 Se at 2.46 Å, where Cd had 3 S at 2.53 Å and 1 Se at 2.64 Å.", "These further numbers aren't settled. By HSE06's own states, at +3, +2, +1 and 0, (+1/0) lies 0.18 eV inside the conduction band."]}, "run_times": {"this_property": ["Our DFT code, r²SCAN single point, 2 runs (12 atoms): 14 s (36 k-points) and 27 s (120 k-points) on 4 vCPUs (AMD EPYC).", "Our DFT code, r²SCAN single point with band energies (12 atoms, 72 k-points, bands at 84 k-points): 18 s on 16 vCPUs (AMD EPYC).", "Our DFT code, r²SCAN single point with band energies (12 atoms, 72 k-points, bands at 4 k-points): 24 s on 4 vCPUs (AMD EPYC).", "Our DFT code, HSE06 single point (12 atoms, 60 k-points): 1.8 min on 16 vCPUs (AMD EPYC).", "Our DFT code, r²SCAN single point with band energies (12 atoms, 64 k-points, bands at 4 k-points): 17 s on 4 vCPUs (AMD EPYC).", "Our DFT code, r²SCAN DFPT Γ-point phonons, permittivity and Born charges with their ground state (12 atoms, 72 k-points, further k-points of its own for the field's response): 1.8 min on 16 vCPUs (AMD EPYC).", "pydefect, finite-size charge corrections, 30 runs: 2 to 3 s each on 4 vCPUs, summing to 61 s.", "Its runs, timed or not, include those on the perfect crystal, and the semilocal search for the defect's structures."]}}